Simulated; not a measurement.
{"formula": "LaRhPd", "space_group": "Imma", "property": "surface energy and work function", "of": {"face": "(0 0 1)", "terminations": ["2 Pd, with La at 0.95 Å beneath it as cut", "La, with 2 Rh at 0.99 Å beneath it as cut"]}, "method": {"name": "r²SCAN on a slab", "program": "dft", "known_error": "In our r²SCAN tests, work functions were 0.2 eV too low on average and up to 0.7 (37 faces of 16 crystals), and five elements' mean surface energies within 21% of measurement; compounds' are untested."}, "notes": ["The surface stress is rough: in our test on one face of a metal, it went from 0.8 to 1.9 N/m with the mesh and the thickness.", "The cut breaks 20.2 La–Pd (3.21 to 3.22 Å), 13.4 La–Rh (3.20 Å), 13.4 Rh–Pd (2.73 Å) and 6.7 La–La (3.31 Å) bonds per nm², for the two new faces together.", "The slab's two sides differ, so its energy and stress are their means, and any pair of numbers is in the order of the terminations.", "The slab is bare and stoichiometric. A learned potential (PET-OMat) chose its cut and starting positions, from which r²SCAN relaxed it, with its middle held. A reconstruction may have been missed, and no other thickness was tried."], "caution": "Some of these results are doubtful; see the notes after them.", "values": {"mean_surface_energy_J_per_m2": 1.32, "work_function_eV": [3.85, 2.12], "mean_tensile_surface_stress_averaged_over_directions_N_per_m": 1.5, "outer_atoms_move_out_from_slab_middle_A": [{"Pd": {"least": -0.23, "greatest": -0.07}}, {"La": 0.22}]}, "structure": {"cell": {"a": 5.411, "b": 5.498, "c": 7.743}, "sites": [["La", "4e", 0, 0.25, 0.6274], ["Rh", "4a", 0, 0, 0], ["Pd", "4c", 0.25, 0.25, 0.25]], "relaxed_in": "r²SCAN", "starting_structure": "a calculated one from the Alexandria database", "slab": {"atoms": 24, "thickness_A": 15.5, "surface_cell": {"a": 5.41, "b": 5.5, "gamma": 90.0}}}, "ground_state": {"method": "r²SCAN", "program": "dft", "energy_above_hull_meV_per_atom": 36, "magnetic_order": "none"}, "notes_on_the_results": {"notes": ["Relaxing forms new La–Rh bonds of 2.45 Å in place of severed ones.", "It moves La atoms by up to 1.1 Å, so the values are of a face that has rearranged, and may no longer end as it was cut.", "Another cut of this face gives 1.25 J/m², as the mean of its two sides.", "Another cut of this face gives 1.36 J/m²."]}, "run_times": {"this_property": ["The learned potential PET-OMat, first guess at the structure, which DFT may not use (6 atoms): 5 s on 4 vCPUs (AMD EPYC).", "The learned potential PET-OMat, screening and relaxations of candidate slabs, 4 runs (at most 112 atoms): from 72 s (1 face) to 4.4 min (12 faces) on 16 vCPUs, summing to 8.6 min.", "r²SCAN relaxation in a fixed cell, 7 runs (cell with vacuum): from 36 s (18 atoms, 49 k-points, 6 steps) to 3.0 min (48 atoms, 28 k-points, 12 steps) on 16 vCPUs, summing to 9.6 min.", "r²SCAN single point, 11 runs: from 35 s (24 atoms, 100 k-points, cell with vacuum) to 3.2 min (12 atoms, 900 k-points) on 16 vCPUs, summing to 13 min.", "r²SCAN single point, 3 runs (6 atoms): from 26 s (1,500 k-points) to 53 s (1,700 k-points) on 4 vCPUs (AMD EPYC), summing to 2.1 min.", "Together these used 8.5 vCPU-hours.", "These runs were for 7 cuts of its faces together."]}}